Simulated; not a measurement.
{"formula": "Ca2V2O7", "space_group": "C2/m", "property": "point defect", "of": {"defect": "Mo on V's site"}, "method": {"name": "r²SCAN supercell at one k-point, searched from several starting structures in PBEsol, relaxed in VASP, given its energies by single points in our DFT code, corrected for its size, and set against HSE06's band edges", "program": "VASP 6.6.1 for the supercells' structures, with our DFT code for their energies, our DFT code for the band edges and the permittivity, and pydefect 0.10.1 for the correction", "known_error": "Twenty donors' levels were 0.15 eV from measured ones on average, but the seven deeper than 0.1 eV were 0.4 off and the worst 1.4; formation energies were 0.5 eV off for Schottky and Frenkel pairs, nearly all in halides, and a like calculation of neutral oxygen vacancies was 0.8 eV off. All those tests but the oxygen vacancies' had VASP's energies for the supercells, and not our DFT code's. The cells weren't relaxed again in our DFT code, which would usually change the energies only slightly. A capture's relaxation and emission peak are more sensitive to that."}, "notes": ["Charges from +1 to −1 were calculated, in a supercell of 66 atoms whose images lie 9.9 Å apart. There, at one mean-value k-point, away from Γ, VASP relaxed eleven defect structures with PBEsol, and then, with r²SCAN, the best at each charge that the defect held. A relaxation stops, often at its first step in the second functional, once it is predicted to gain under 4 meV more in the first or 8 meV in the second, and that gain is counted. One that runs out of steps may have up to 50 meV left. The size correction (after Kumagai and Oba) uses a static permittivity of 8.1 to 10.2 by axis.", "Where Mo has a partly filled d or f shell, its levels are less sure, since r²SCAN misplaces such a shell.", "The remaining notes are on the crystal's structure and ground state.", "In our tests on thirteen oxides of pentavalent V, the gap in r²SCAN was from 13% narrower than the measured one to 30% wider, and more often wider."], "caution": "Some of these results are doubtful; see the notes after them.", "values": {"host_band_gap_eV": 4.78, "stable_charges": [1, 0, -1], "transition_levels": [{"charges": "+1/0", "above_valence_band_eV": 3.77, "below_conduction_band_eV": 1.01}, {"charges": "0/-1", "above_valence_band_eV": 4.16, "below_conduction_band_eV": 0.62}], "formation_energy_with_fermi_level_at_valence_band_top_eV": {"+1": -2.87, "0": 0.9, "-1": 5.06}, "formation_energy_with_fermi_level_in_mid_gap_eV": -0.48, "growth_for_these_energies": {"favours_the_defect": "most", "chemical_potentials_from_elements_at_0_K_eV": {"Mo": -0.9, "V": -2.43}, "in_equilibrium_with": ["solid CaMoO₄ from the Materials Project", "solid CaVO₃ from the Materials Project"]}, "unpaired_electrons": {"+1": 0, "0": 1, "-1": 2}, "capture_of_a_carrier": {"charge_before": 0, "captures": "hole", "zero_phonon_line_eV": 3.77, "relaxation_energy_eV": null, "mean_phonon_energy_meV": null, "huang_rhys_factor": null, "classical_barrier_to_nonradiative_capture_eV": null, "emission_peak_if_radiative_eV": null, "emission_width_at_300_K_eV": null}}, "structure": {"cell": {"a": 7.221, "b": 9.262, "c": 4.951, "beta": 102.31}, "sites": [["Ca", "4g", 0, 0.3054, 0], ["V", "4i", 0.225, 0, 0.4105], ["O", "2c", 0, 0, 0.5], ["O", "4i", 0.3864, 0, 0.7123], ["O", "8j", 0.2408, 0.1503, 0.2227]], "relaxed_in": "r²SCAN", "starting_structure": "a calculated one from the Alexandria database"}, "ground_state": {"method": "r²SCAN", "program": "our DFT code", "energy_above_hull_meV_per_atom": 0, "magnetic_order": "none"}, "notes_on_the_results": {"notes": ["Aligned by the mean electrostatic potential, HSE06's valence-band top lies 0.68 eV below r²SCAN's, and its conduction-band bottom 0.53 eV above r²SCAN's, whose gap is 3.57 eV with the supercell's settings. Unless it is said below, a deep level stays put while those edges move, so its depth changes by that edge's shift.", "The formation energies and levels are from single points in our DFT code with r²SCAN, at the same k-point, on the structures that VASP relaxed: the perfect cell's and the defect's at charges of +1, 0 and −1. The elements' energies are our DFT code's too, as the chemical potentials are. The structures, the spins, the orbitals that decide which states count and the relaxation that follows a capture are VASP's. So are r²SCAN's own gap and band edges above, and the energy by which the perfect crystal traps a carrier, which therefore compares only roughly with the energies here.", "At a charge of +1, it has 4 O at 1.75 to 1.82 Å, where V had 4 O at 1.69 to 1.77 Å. At a charge of 0, with one unpaired electron and 63% of the atoms' spin on one Mo and one V, it has 4 O at 1.78 to 1.87 Å, where V had 4 O at 1.69 to 1.77 Å. At a charge of −1, with two unpaired electrons and 64% of the atoms' spin on one V and one Mo, it has 4 O at 1.79 to 1.92 Å, where V had 4 O at 1.69 to 1.77 Å, and lies 0.3 Å off the site.", "At a charge of 0 the defect can capture a hole from the valence-band top, which frees 3.77 eV. The energy that the atoms then give to phonons is too sensitive to the small forces that were left on the initial structure, so it isn't given, and nor is what follows from it. Any error in HSE06's gap passes into these energies. Transitions within Mo's own d or f shells weren't calculated. The hole is taken from its band's edge, though by this method it first traps itself in this crystal, by 0.69 eV, which would lower the zero-phonon line by as much.", "O₂ is taken as no richer than at 1000 K and 1 bar, and all else is at 0 K. With the Fermi level less than 2.87 eV above the valence-band top its energy is below zero, so it would form until it had pushed the Fermi level back.", "By this method, the last electron at a charge of −1 is bound hardly more deeply, if at all, than one that traps itself in the perfect crystal, which gains 0.57 eV with its self-interaction avoided. So it may belong or pass to the host, and that charge may not be stable. Each charge's spin was chosen at a k-point that splits degenerate levels, and in PBEsol unless another came close there, so a higher one may be the true one. Only the nearest neighbours are listed, so longer bonds may be left out. In such a compound of V, HSE06's gap may be too wide as well as too narrow, and the levels' depths err with it. The edges' error also passes into the formation energies of charged states, and of those with a shallow or localised carrier."]}, "run_times": {"this_property": ["Our DFT code, r²SCAN single point (11 atoms, 60 k-points): 8 s on 4 vCPUs (AMD EPYC).", "Our DFT code, HSE06 single point with band energies (11 atoms, 36 k-points, bands at 4 k-points): 43 s on 16 vCPUs (AMD EPYC).", "Our DFT code, r²SCAN single point with band energies (11 atoms, 135 k-points, bands at 4 k-points): 10 s on 4 vCPUs (AMD EPYC).", "Our DFT code, r²SCAN DFPT Γ-point phonons, permittivity and Born charges with their ground state (11 atoms, 60 k-points, further k-points of its own for the field's response): 19 s on 16 vCPUs (AMD EPYC).", "pydefect, finite-size charge corrections, 13 runs: 2 to 4 s each on 4 vCPUs (Intel Xeon), summing to 34 s.", "Our DFT code, r²SCAN single point, 4 runs (66 atoms, 1 k-point): from 16 s to 50 s (spin-polarised) on 4 vCPUs (Intel Xeon), summing to 2.7 min.", "Its runs, timed or not, include those on the perfect crystal, and any on an element, but not those behind its hull of competing phases."]}}